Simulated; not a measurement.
{"formula": "Ba4PbF10", "space_group": "I4/mmm", "property": "relaxed structure and formation energy", "method": {"name": "r²SCAN", "program": "dft", "known_error": "On oxides and halides in our tests, it missed measured formation enthalpies by 0.07 eV per atom and volumes by 1% on average. Its competing phases and elements may have used any of our builds. Put on one zero, their energies agreed within 0.13 meV per atom in nine of ten, but about one magnetic run in fifty ended in another state."}, "notes": ["A learned potential took the relaxation's first steps, and DFT finished it. No distortion of lower symmetry was looked for, except any that an order of spins or orbitals brings, so the crystal may be unstable against one.", "The values with spin–orbit coupling rest on a further run, with no atom moved. All the others leave it out. In our tests on four compounds of Pb, formation energies lay 0.12 eV per atom below measured enthalpies on average without the coupling, and 0.03 below with it.", "The hull is built from a list of measured and predicted phases of these elements, in the same method. Most of those were relaxed by a learned potential and then loosely by DFT, which in a few left the potential's cell as it was.", "Without spin–orbit coupling, which lowers free atoms of Tl, Pb, Bi and Po, the cohesive energy is too high.", "A label such as Ba1 counts that element's sites, in the structure's order.", "The formation energy is relative to bcc Ba, fcc Pb and F₂ molecules.", "Without spin–orbit coupling, the gap in r²SCAN of a halide of Tl or Pb is typically about 10% too narrow.", "With spin–orbit coupling a gap in r²SCAN is usually too narrow, so it needn't be nearer the real one than the gap without."], "values": {"formation_energy_eV_per_atom": -3.854, "energy_above_hull_meV_per_atom": 4, "cohesive_energy_eV_per_atom": 5.17, "band_gap_eV": 4.83, "gap_is_direct": false, "least_direct_gap_eV": 5.91, "density_g_per_cm3": 5.43, "volume_Å3_per_atom": 19.28, "magnetic_order": "none", "formation_energy_with_spin_orbit_eV_per_atom": -3.828, "band_gap_with_spin_orbit_eV": 4.45, "least_direct_gap_with_spin_orbit_eV": 5.29, "dimensions_of_bonding": 3, "is_polar": false, "nearest_neighbours_Å": {"Pb–F": 2.6, "Ba–F": 2.67}, "neighbours": {"Ba1": "8 F at 2.67 Å [BaF₈ cube]", "Ba2": "8 F at 2.67 Å [BaF₈ cube]", "Pb": "8 F at 2.60 Å [PbF₈ cube]", "F1": "4 Ba at 2.67 Å", "F2": "2 Pb at 2.60 Å and 2 Ba at 2.67 Å", "F3": "4 Ba at 2.67 Å"}, "lowest_mixture_of_other_formulas": [{"formula": "BaF2", "space_group": "Fm-3m", "share_of_atoms": 0.8, "formation_energy_eV_per_atom": -4.183, "structure_is_from": "the Materials Project"}, {"formula": "PbF2", "space_group": "Fm-3m", "share_of_atoms": 0.2, "formation_energy_eV_per_atom": -2.557, "structure_is_from": "the Materials Project"}], "energy_above_that_mixture_meV_per_atom": 4}, "structure": {"cell": {"a": 4.34, "c": 30.702}, "sites": [["Ba", "4e", 0, 0, 0.1991], ["Ba", "4e", 0, 0, 0.4027], ["Pb", "2a", 0, 0, 0], ["F", "4d", 0, 0.5, 0.25], ["F", "8g", 0, 0.5, 0.0467], ["F", "8g", 0, 0.5, 0.1482]], "relaxed_in": "r²SCAN", "before_relaxation": {"source": "a calculated one, made by putting other elements into a structure from the Materials Project or the Crystallography Open Database and relaxing it with the learned potential PET-OMat", "space_group": "I4/mmm", "cell": {"a": 4.4, "c": 31.152}, "sites": [["Ba", "4e", 0, 0, 0.1992], ["Ba", "4e", 0, 0, 0.4025], ["Pb", "2a", 0, 0, 0], ["F", "4d", 0, 0.5, 0.25], ["F", "8g", 0, 0.5, 0.0468], ["F", "8g", 0, 0.5, 0.1483]]}}, "notes_on_the_results": {"notes": ["Through its 8 F, Ba1 shares edges with 12 Ba. Through its 8 F, Ba2 shares edges with 8 Ba and 4 Pb. Through its 8 F, Pb shares edges with 8 Ba and 4 Pb.", "Another structure of this formula, one from Alexandria in space group R-3m, lies 1 meV per atom below the crystal, which counts as a tie, and has nearly the same volume.", "No moments survive from a start with parallel spins.", "The band gap is indirect, from the zone-boundary point k = (0.5, 0.5, 0) to the zone-boundary point k = (0, 0, 1). The least direct gap lies at the zone-boundary point k = (0, 0, 1). Here k is in the reciprocal axes of the conventional cell."]}, "run_times": {"relaxation_and_ground_state": ["The learned potential PET-MAD, first guess at the structure, which DFT may not use (15 atoms): 12 s on 4 vCPUs (Intel Xeon).", "r²SCAN single point, 2 runs (15 atoms): 7 s (25 k-points) and 12 s (49 k-points, spin-polarised) on 4 vCPUs (Intel Xeon).", "r²SCAN relaxation (15 atoms, 49 k-points, 5 steps): 13 s on 4 vCPUs (Intel Xeon).", "r²SCAN relaxation (15 atoms, 144 k-points, 2 steps): 7 s on 16 vCPUs (AMD EPYC).", "r²SCAN single point with band energies, 2 runs (15 atoms, 49 k-points): 14 s (bands at 12 k-points) and 15 s (bands at 33 k-points) on 4 vCPUs (Intel Xeon).", "r²SCAN+SOC single point with band energies, 2 runs (15 atoms, 25 k-points): 7 s (bands at 9 k-points) and 10 s (with a search for the band edges over many further k-points) on 16 vCPUs (AMD EPYC).", "Together these used 11 vCPU-minutes."]}}